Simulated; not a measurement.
{"formula": "Ca3Cu2O5", "space_group": "Immm", "property": "phonon spectrum", "method": {"name": "harmonic phonons by finite displacements in r²SCAN", "program": "The DFT code for the forces and phonopy 4.13 for the interpolation, with our own scripts for the force constants and sums", "known_error": "In our tests of r²SCAN on magnetic insulators, mostly with a U, the highest optical frequency at Γ, without any longitudinal shift, was typically 1% from the measured one and at worst 35% (17 crystals), and the entropy, which lacks the spins' part, up to 22% too low (4)."}, "notes": ["The force constants are from frozen waves at 9 distinct wavevectors, on a superlattice that is at least 9 Å across.", "Its magnetic state has less symmetry than its space group, as has any distortion that comes with it, which can split modes, and where it makes two kinds of one named point, the softer is listed.", "The LO–TO splitting is from Born charges and ε∞ found by perturbation theory with PBEsol+U, on the crystal as relaxed in PBEsol+U, with a U of 7 eV on Cu, so the longitudinal modes and the highest frequency are less sure than the rest.", "The optical frequencies at Γ are without the shift of the longitudinal modes.", "On a superlattice under 10 Å across the displacements may be off by 5% or more, since it has few of the long waves on which they rest.", "The sums over the modes are given whether or not the crystal survives to each temperature, and leave out anharmonicity, thermal expansion and the spins' part.", "An instability between the calculated wavevectors could be missed, as could a weak one to a uniform strain.", "The Debye temperature is that of a Debye spectrum with the same mean frequency, and can lie far from the usual one, which rests on the sound waves.", "The dispersion's lines are in the reciprocal axes of the conventional cell, and run from Γ up to the wave that doubles the primitive cell. A point with * is interpolated, which is least sure for the lowest branches, and can make a real mode imaginary. At ζ = 0 the longitudinal modes have their shift for that direction. On a superlattice under 10 Å across, a low mode with * can be off by half or more, as one was in our test of HfVGe. The moments make some equivalent directions unlike. Each line is only one of those, and its indices don't say which.", "Wavevectors q are in the reciprocal axes of the conventional cell.", "The remaining notes are on the crystal's structure and ground state.", "r²SCAN can choose the wrong magnetic order, or give one to a crystal that really has none."], "caution": "The crystal's structure or ground state is in some doubt; see the notes after the results.", "values": {"has_imaginary_modes": false, "highest_frequency_cm-1": 681, "optical_frequencies_at_gamma_cm-1": [92, 97, 150, 159, 162, 177, 185, 192, 203, 213, 216, 227, 243, 254, 271, 275, 295, 303, 332, 338, 374, 428, 509, 567, 579, 631, 638], "highest_longitudinal_frequency_at_gamma_cm-1": 681, "frequencies_at_zone_boundary_cm-1": {"q = (0, 0, 1)": [49, 53, 79, 93, 115, 123, 142, 167, 170, 184, 187, 193, 203, 204, 219, 250, 271, 275, 296, 297, 311, 320, 343, 405, 428, 540, 610, 625, 631, 638], "q = (0, 1/2, 1/2)": [102, 121, 129, 150, 157, 167, 176, 185, 193, 194, 208, 213, 215, 218, 239, 246, 261, 282, 286, 311, 328, 363, 405, 426, 457, 488, 505, 540, 592, 616], "q = (1/2, 0, 1/2)": [117, 118, 134, 149, 157, 162, 167, 173, 189, 208, 225, 232, 300, 301, 311, 316, 329, 336, 337, 353, 354, 369, 377, 388, 394, 496, 516, 563, 624, 632], "q = (1/2, 1/2, 0)": [118, 142, 164, 182, 192, 198, 200, 208, 219, 240, 243, 251, 266, 269, 274, 291, 295, 300, 324, 329, 335, 352, 382, 396, 428, 433, 463, 515, 578, 606]}, "dispersion_cm-1": {"(ζ, 0, 0)": {"ζ = 0": [0, 0, 0, 92, 97, 150, 159, 170, 183, 185, 199, 203, 213, 216, 227, 243, 254, 271, 295, 303, 332, 338, 375, 428, 450, 509, 567, 579, 631, 638], "ζ = 1/2*": [115, 119, 135, 148, 158, 161, 167, 173, 191, 206, 226, 231, 299, 301, 308, 324, 326, 329, 337, 354, 360, 366, 378, 383, 397, 495, 516, 563, 624, 632], "ζ = 1": [49, 53, 79, 93, 115, 123, 142, 167, 170, 184, 187, 193, 203, 204, 219, 250, 271, 275, 296, 297, 311, 320, 343, 405, 428, 540, 610, 625, 631, 638]}, "(0, ζ, 0)": {"ζ = 0": [0, 0, 0, 92, 97, 150, 160, 162, 177, 185, 192, 203, 216, 227, 235, 243, 254, 271, 275, 295, 311, 332, 375, 379, 428, 509, 567, 579, 631, 681], "ζ = 1/2*": [102, 121, 129, 151, 156, 169, 174, 186, 193, 194, 209, 214, 214, 217, 239, 246, 265, 272, 297, 305, 330, 362, 410, 420, 467, 479, 508, 540, 592, 615], "ζ = 1": [49, 53, 79, 93, 115, 123, 142, 167, 170, 184, 187, 193, 203, 204, 219, 250, 271, 275, 296, 297, 311, 320, 343, 405, 428, 540, 610, 625, 631, 638]}, "(0, 0, ζ)": {"ζ = 0": [0, 0, 0, 92, 97, 150, 159, 162, 177, 185, 192, 203, 213, 216, 227, 249, 267, 271, 275, 295, 303, 332, 338, 407, 428, 564, 567, 631, 633, 638], "ζ = 1/2*": [26, 44, 67, 74, 109, 124, 164, 174, 177, 185, 191, 192, 203, 209, 218, 252, 271, 275, 282, 298, 306, 326, 342, 406, 428, 546, 593, 630, 631, 638], "ζ = 1": [49, 53, 79, 93, 115, 123, 142, 167, 170, 184, 187, 193, 203, 204, 219, 250, 271, 275, 296, 297, 311, 320, 343, 405, 428, 540, 610, 625, 631, 638]}}, "density_of_states": {"bin_width_cm-1": 40, "percent_of_modes": [0, 1, 4, 8, 14, 14, 12, 12, 8, 4, 5, 4, 3, 3, 2, 5, 1]}, "mean_frequency_cm-1": 299, "mean_frequency_by_element_cm-1": {"Ca": 221, "Cu": 231, "O": 374}, "debye_temperature_of_the_mean_frequency_K": 574, "widest_gap_cm-1": 0, "zero_point_energy_meV_per_atom": 55.7, "vibrational_free_energy_meV_per_atom": {"50 K": 56, "100 K": 54, "200 K": 45, "298 K": 27, "600 K": -65, "1000 K": -245}, "vibrational_entropy_J_per_K_mol_atoms": {"50 K": 0.8, "100 K": 4.3, "200 K": 13.4, "298 K": 21.0, "600 K": 36.7, "1000 K": 49.1}, "isochoric_heat_capacity_J_per_K_mol_atoms": {"50 K": 2.3, "100 K": 8.8, "200 K": 17.2, "298 K": 20.6, "600 K": 23.7, "1000 K": 24.5}, "isochoric_specific_heat_at_298_K_J_per_g_K": 0.631, "mean_on_site_force_constant_N_per_m": {"Ca": 126, "Cu": 255, "O": 151}, "rms_displacement_along_one_axis_at_298_K_Å": {"Ca": 0.076, "Cu": 0.068, "O": 0.084}, "rms_displacement_along_one_axis_at_0_K_Å": {"Ca": 0.046, "Cu": 0.038, "O": 0.059}, "rms_displacement_by_axis_at_298_K_Å": {"Ca": {"a": 0.076, "b": 0.08, "c": 0.071}, "Cu": {"a": 0.085, "b": 0.056, "c": 0.06}, "O": {"a": 0.1, "b": 0.076, "c": 0.074}}}, "structure": {"cell": {"a": 3.215, "b": 3.801, "c": 19.801}, "sites": [["Ca", "2a", 0, 0, 0], ["Ca", "4i", 0, 0, 0.188], ["Cu", "4i", 0, 0, 0.4024], ["O", "2c", 0.5, 0.5, 0], ["O", "4i", 0, 0, 0.3046], ["O", "4j", 0.5, 0, 0.0961]], "relaxed_in": "r²SCAN", "starting_structure": "a calculated one, made by putting other elements into a structure from the Materials Project or the Crystallography Open Database and relaxing it with the learned potential PET-OMat"}, "ground_state": {"method": "r²SCAN", "program": "dft", "energy_above_hull_meV_per_atom": 4, "magnetic_order": "antiferromagnetic"}, "notes_on_the_results": {"notes": ["The zone's boundary is listed only where a wave doubles the cell. The softest mode there has 42% of its kinetic energy on Cu, 32% on Ca and 26% on O, and moves the atoms mostly along a. O moves furthest.", "The spectrum has no gap wider than 6 cm⁻¹.", "The forces are those of its calculated antiferromagnetic order at 0 K.", "The remaining notes are on the crystal's structure and ground state.", "Without a U, the gap in r²SCAN of a compound with moments on an open d shell can be several times too narrow."]}, "run_times": {"this_property": ["r²SCAN single point, 121 runs (spin-polarised): from 38 s (20 atoms, 320 k-points) to 5.2 min (40 atoms, 160 k-points) on 16 vCPUs (AMD EPYC), summing to 3.9 h.", "PBEsol+U single point, 4 runs (20 atoms, spin-polarised): from 9 s (36 k-points, light settings) to 16 s (48 k-points) on 4 vCPUs (AMD EPYC), summing to 51 s.", "PBEsol+U single point (20 atoms, 160 k-points, spin-polarised): 16 s on 16 vCPUs (AMD EPYC).", "PBEsol+U search for the lowest filling of the orbitals, 2 runs (20 atoms, 12 k-points, spin-polarised, light settings): 7 to 9 s each on 4 vCPUs (AMD EPYC).", "PBEsol+U relaxation (20 atoms, 48 k-points, spin-polarised, 6 steps): 18 s on 16 vCPUs (AMD EPYC).", "PBEsol+U single point with band energies, 4 runs (20 atoms, 160 k-points, spin-polarised): from 13 s (bands at 17 k-points) to 34 s (bands at 118 k-points) on 16 vCPUs (AMD EPYC), summing to 93 s.", "PBEsol+U DFPT permittivity and Born charges with their ground state (20 atoms, 100 k-points, 448-point k-mesh for the field's response in a reduced basis, spin-polarised): 14 min on 32 vCPUs (AMD EPYC).", "phonopy, phonon spectrum and thermal properties from given force constants (10 atoms): 6 s on 4 vCPUs (AMD EPYC).", "phonopy, phonon density of states from given force constants (10 atoms): 3 s on 4 vCPUs (AMD EPYC).", "phonopy, phonon dispersion from given force constants (10 atoms): 1 s on 4 vCPUs (AMD EPYC).", "Together these used 70 vCPU-hours."]}}